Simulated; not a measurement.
{"material": "amorphous Ga₂O₃", "defect": "interstitial Li", "method": "These results are calculated by density functional theory, in the hybrid HSE06 unless a key names another functional. The film is modelled by 6 periodic cells, with no surface, which were chosen from 8 for a low energy and a wide gap. First the learned potential PET-MAD-S 1.6 quenched them from the melt at about 50 K/ps, with springs to keep hot anions from pairing. r²SCAN then aged each by keeping whichever of over 100 local disturbances lowered it, and r²SCAN+rVV10 relaxed it to zero stress. Plain r²SCAN then relaxed its atoms once more. Each site is a random hollow of a cell. The film only relaxes about the defect, and isn't melted or annealed with it, so an impurity that was there during growth may be bonded otherwise. The search can move the defect by a bond or more, and to another place at each charge. Our plane-wave PAW DFT code relaxed each charge at fixed volume and spin, first in r²SCAN (500 eV) from distorted starts and from the neighbouring charges' structures, and then in HSE06 (450 eV) from the best of those, at the k-point (¼, ¼, ¼), with Γ too for the band edges. Spin–orbit coupling and zero-point motion are left out. Charged cells have Kumagai and Oba's correction, and vertical levels that of Gake et al., both in our own code, with the film's dielectric constants from perturbation theory in r²SCAN, at Γ in one to three of its cells.", "known_error": "In our tests, mostly on vacancies, H and main-group guests in oxides and nitrides, a site's thermodynamic level in HSE06 moved by 0.05 eV in VASP at the same structures (root mean square), by 0.2 in a cell four times as large, and by 0.2 with 60% more starts, which moved a mean of six sites by 0.1. Most hardly moved, and a few by 1 eV or more. Those starts moved HSE06's vertical levels by 0.4 eV, and formation energies in both HSE06 and r²SCAN by 0.2, apart from two sites in Si₃N₄. Where we compared them, HSE06's gaps of such cells lay from about 1.5 eV under measured ones (SiO₂ and AlN) to about 1 over (Nb₂O₅), so whether a level near an edge is in a real film's gap isn't settled.", "check_against_measurements": "In HSE06, eleven vertical levels in amorphous oxides were 0.9 eV from measured absorption, photoemission and detrapping energies (root mean square), which misses our bar of 0.6, though an absorption also has the attraction that these leave out. The error in a change was 1.2 eV, against 2.1 for predicting none. HSE06's thermodynamic levels in two silicate glasses failed against redox potentials in melts: under 80% of pairs were in order, and changes were worse than predicting none. A melt compensates each charge and these cells don't, and the errors follow the defect's charge, by about 1 eV for each unit.", "definitions": "A level is the Fermi level at which two relaxed charges are equal in energy, whatever barrier lies between them. A vertical level keeps the atoms of its first charge, and has no attraction between electron and hole. Each method's edges are its own highest filled and lowest empty levels of the same cell with nothing added. They can be tail states, and they and the film's own traps can lie on the miscoordinated atoms that a fast quench leaves. U is the level at which a charge gains an electron less that at which it loses one. It is given only at sites where every carrier is on or beside the defect, and the spin on the Li changes in both steps with no bond between anions made or broken, so its mean needn't be the difference of the mean levels. A carrier counts as spread if under about half of it lies in a sphere of 15 atoms' volume. So small a cell can't hold a shallow, hydrogen-like state. A state with no unpaired electron is spin-restricted. Each method has its own state of each charge, which is the lowest that it found, except that one with a spread carrier has to be 0.7 eV lower to count, and one with a carrier trapped elsewhere 0.5 eV. Charges that weren't tried can be lower, as the film itself can trap further carriers. A bond is any contact within 0.45 Å of the covalent radii's sum that no third atom bridges at over 80°. Formation energies have the Fermi level at the method's own valence edge, and exchange atoms with bcc Li. They leave out what the glass itself gained, where undoing the defect shows a gain. If the Li held all the change, its formal valence would be the charge. An atom's spin or share is that in its Voronoi cell.", "charges_tried": ["+1", "0"], "site": "6 of 6", "place_angstrom": [4.63, 2.13, 3.66], "the_host_cells_atoms_by_number_of_bonds_in_r2scan": {"Ga": {"4": 22, "5": 18, "6": 2}, "O": {"2": 3, "3": 56, "4": 4}}, "structure_before_relaxing_made_from_the_r2scan_host": {"lattice_angstrom": [[10.767, -0.296, 0.068], [-0.297, 10.896, -0.041], [0.068, -0.041, 10.843]], "positions_angstrom": {"Ga1": [1.14, 9.29, 4.59], "Ga2": [8.13, 7.17, 9.25], "Ga3": [4.79, 4.86, 0.23], "Ga4": [2.76, 0.01, 2.78], "Ga5": [1.93, 0.48, 8.75], "Ga6": [10.46, 2.01, 8.88], "Ga7": [9.62, 10.47, 2.36], "Ga8": [2.63, 6.65, 9.75], "Ga9": [4.43, 1.13, 6.6], "Ga10": [5.37, 4.27, 3.19], "Ga11": [-0.05, 8.77, 7.74], "Ga12": [5.37, 4.88, 6.39], "Ga13": [1.69, 6.55, 6.71], "Ga14": [8.33, 4.07, 7.97], "Ga15": [5.57, 1.28, 2.25], "Ga16": [6.08, 7.31, 3.98], "Ga17": [6.95, 11.04, 4.67], "Ga18": [4.02, 10.32, 0.0], "Ga19": [9.45, 6.31, 5.85], "Ga20": [8.25, 4.19, 0.0], "Ga21": [6.28, 8.05, 6.69], "Ga22": [5.65, 3.15, 8.64], "Ga23": [2.65, 7.14, 3.75], "Ga24": [8.39, 2.48, 2.87], "Ga25": [3.41, 2.12, 11.18], "Ga26": [9.33, 2.96, 5.45], "Ga27": [10.01, 5.32, 2.82], "Ga28": [4.48, 9.49, 4.92], "Ga29": [5.53, 7.92, 10.11], "Ga30": [7.33, 6.42, 1.52], "Ga31": [8.85, 9.33, 5.57], "Ga32": [0.51, 1.8, 3.92], "Ga33": [7.67, 0.89, 7.79], "Ga34": [1.18, 8.7, 1.13], "Ga35": [2.63, 3.78, 7.97], "Ga36": [0.85, 4.3, 10.81], "Ga37": [6.8, 9.46, 1.71], "Ga38": [7.45, 1.35, 10.71], "Ga39": [3.2, 9.1, 7.88], "Ga40": [9.34, 10.01, 10.29], "Ga41": [2.76, 3.79, 5.13], "Ga42": [2.18, 4.18, 2.38], "O43": [0.66, 10.89, 3.37], "O44": [6.39, 8.95, 4.95], "O45": [4.17, 9.08, 9.45], "O46": [4.62, 4.16, 4.86], "O47": [1.85, 3.05, 0.83], "O48": [8.11, 0.2, 9.44], "O49": [8.92, 5.49, 1.32], "O50": [6.5, -0.11, 2.95], "O51": [2.04, 2.83, 3.69], "O52": [9.03, 2.27, 7.66], "O53": [2.38, 5.37, 3.85], "O54": [0.07, 2.28, 5.57], "O55": [6.5, 7.65, 8.47], "O56": [3.31, 2.58, 6.48], "O57": [-0.04, 7.01, 7.15], "O58": [5.67, 0.92, 0.41], "O59": [4.03, 4.42, 1.88], "O60": [1.33, 8.23, 2.96], "O61": [5.92, 6.48, 5.75], "O62": [3.74, 1.43, 2.11], "O63": [6.7, 3.9, 7.17], "O64": [8.67, 10.06, 3.92], "O65": [8.17, 10.5, 0.97], "O66": [7.73, 10.59, 6.42], "O67": [5.39, 0.42, 5.21], "O68": [0.04, 0.58, 9.38], "O69": [8.01, 1.86, 4.66], "O70": [8.22, 2.55, 1.02], "O71": [10.43, 9.47, 0.98], "O72": [10.1, 3.4, 10.07], "O73": [6.35, 2.79, 2.83], "O74": [1.39, 9.46, 8.58], "O75": [2.65, 9.86, 1.26], "O76": [4.5, 3.23, 10.19], "O77": [6.45, 5.7, 3.11], "O78": [9.35, 8.56, 9.07], "O79": [8.32, 7.74, 6.36], "O80": [4.35, 6.46, 10.46], "O81": [1.32, 7.36, -0.02], "O82": [1.92, 4.76, 6.51], "O83": [9.19, 4.58, 6.39], "O84": [7.26, 7.95, 2.61], "O85": [0.71, 5.12, 1.68], "O86": [3.22, 0.03, 7.41], "O87": [4.56, 8.86, 6.66], "O88": [2.82, 10.2, 4.4], "O89": [4.4, 4.49, 7.96], "O90": [2.01, 4.9, 9.48], "O91": [1.53, 2.37, 8.52], "O92": [10.02, 1.42, 2.63], "O93": [5.3, 9.14, 0.75], "O94": [4.32, 7.93, 3.7], "O95": [5.84, 1.42, 7.87], "O96": [7.25, 7.6, 0.01], "O97": [9.37, 3.82, 3.69], "O98": [3.19, 0.66, 10.14], "O99": [7.31, 2.98, 9.57], "O100": [10.65, 9.31, 6.05], "O101": [2.78, 7.21, 8.01], "O102": [6.56, 5.01, 0.49], "O103": [8.53, 5.39, 9.23], "O104": [2.04, 7.79, 5.41], "O105": [9.96, 6.56, 4.15], "Li106": [4.63, 2.13, 3.66]}}, "gap_in_hse06_ev": 3.7, "gap_in_r2scan_ev": 2.48, "levels": [{"charges": "+1/0", "above_valence_edge_in_hse06_ev": null, "below_conduction_edge_in_hse06_ev": null, "notes_on_hse06": ["Here there is no value, as a carrier is spread over the cell at charge 0."]}], "states_in_hse06": [{"charge": "+1", "unpaired_electrons": 0, "lowest_of_the_charges_tried_at_fermi_levels": "throughout the gap", "formation_energy_in_r2scan_ev": -4.28, "correction_included_in_hse06_ev": 0.22, "bonds_of_the_added_Li": "O at 1.93, O at 2.00, O at 2.10, O at 2.12 Å", "unpaired_electrons_tried_in_either_method": [0], "starts": {"HSE06": 1, "r²SCAN": 6}, "largest_force_ev_per_angstrom": 0.006, "relaxed_positions_of_atoms_that_moved_over_0.15_angstrom": {"O46": [4.74, 4.05, 4.86], "O53": [2.56, 5.36, 3.84], "O63": [6.68, 3.81, 7.05], "O73": [6.29, 2.77, 2.98], "Li106": [6.16, 2.49, 4.95]}}, {"charge": "0", "unpaired_electrons": 1, "carriers": "some spread over the cell", "bonds_of_the_added_Li": "O at 1.92, O at 2.00, O at 2.09, O at 2.12 Å", "atoms_with_most_spin": [{"atom": "Ga1", "spin": 0.03, "from_the_added_atom_angstrom": 6.2, "bonds": "O at 1.90, O at 1.93, O at 1.93, O at 1.96, O at 2.08 Å"}], "unpaired_electrons_tried_in_either_method": [1], "starts": {"HSE06": 2, "r²SCAN": 14}, "largest_force_ev_per_angstrom": 0.025, "relaxed_positions_of_atoms_that_moved_over_0.15_angstrom": {"O46": [4.74, 4.05, 4.86], "O53": [2.56, 5.36, 3.85], "O63": [6.68, 3.8, 7.04], "O73": [6.29, 2.77, 2.97], "Li106": [6.16, 2.49, 4.95]}}]}